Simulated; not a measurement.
{"formula": "YHfZr2N4", "space_group": "R3m", "property": "relaxed structure and formation energy", "method": {"name": "r²SCAN", "program": "dft", "known_error": "On compounds other than oxides and halides in our tests, it missed measured formation enthalpies by 0.06 eV per atom and volumes by 1.6% on average. Its competing phases and elements may have used any of our builds. Put on one zero, their energies agreed within 0.13 meV per atom in nine of ten, but about one magnetic run in fifty ended in another state."}, "notes": ["A learned potential took the relaxation's first steps, and DFT finished it. No distortion of lower symmetry was looked for, except any that an order of spins or orbitals brings, so the crystal may be unstable against one.", "The values with spin–orbit coupling rest on a further run, with no atom moved. All the others leave it out.", "The hull is built from a list of measured and predicted phases of these elements, in the same method. Most of those were relaxed by a learned potential and then loosely by DFT, which in a few left the potential's cell as it was.", "In our tests the cohesive energies of 22 transition metals missed by 0.4 eV per atom on average, and a compound carries its elements' errors in proportion.", "The states at the Fermi level are averaged over about 0.1 eV.", "A label such as Zr1 counts that element's sites, in the structure's order.", "The formation energy is relative to hcp Y (ferromagnetic in r²SCAN, unlike the real metal; the moments lower that metal by about 40 meV per Y atom), hcp Hf, ω-Zr (lower in r²SCAN than its usual form) and N₂ molecules.", "Our list of phases has no other structure of this formula, so none was compared."], "values": {"formation_energy_eV_per_atom": -1.947, "energy_above_hull_meV_per_atom": 25, "cohesive_energy_eV_per_atom": 7.07, "band_gap_eV": 0.0, "states_at_fermi_level_per_eV_per_atom": 0.29, "unenhanced_sommerfeld_coefficient_mJ_per_K2_per_mol_of_atoms": 0.67, "density_g_per_cm3": 8.43, "volume_Å3_per_atom": 12.46, "magnetic_order": "none", "formation_energy_with_spin_orbit_eV_per_atom": -1.946, "band_gap_with_spin_orbit_eV": 0.0, "states_at_fermi_level_with_spin_orbit_per_eV_per_atom": 0.29, "dimensions_of_bonding": 3, "is_polar": true, "nearest_neighbours_Å": {"Hf–N": 2.26, "Zr–N": 2.29, "Y–N": 2.39}, "neighbours": {"Y": "6 N (3 at 2.39 and 3 at 2.43 Å), 6 Y at 3.27 Å, 3 Zr at 3.34 Å and 3 Hf at 3.34 Å [YN₆ octahedron, angles 85 to 94°]", "Hf": "6 N (3 at 2.26 and 3 at 2.27 Å), 3 Zr at 3.23 Å, 6 Hf at 3.27 Å and 3 Y at 3.34 Å [HfN₆ octahedron]", "Zr1": "6 N (3 at 2.30 and 3 at 2.33 Å), 9 Zr (3 at 3.23 and 6 at 3.27 Å) and 3 Hf at 3.23 Å [ZrN₆ octahedron]", "Zr2": "6 N (3 at 2.29 and 3 at 2.30 Å), 9 Zr (3 at 3.23 and 6 at 3.27 Å) and 3 Y at 3.34 Å [ZrN₆ octahedron]", "N1": "6 Zr at 2.30 Å", "N2": "3 Zr at 2.29 Å and 3 Y at 2.39 Å", "N3": "3 Hf at 2.26 Å and 3 Y at 2.43 Å", "N4": "3 Hf at 2.27 Å and 3 Zr at 2.33 Å"}, "lowest_mixture_of_other_formulas": [{"formula": "HfZrN2", "space_group": "P6_3/mmc", "share_of_atoms": 0.5, "formation_energy_eV_per_atom": -1.97, "structure_is_from": "Alexandria"}, {"formula": "YZrN2", "space_group": "R-3m", "share_of_atoms": 0.5, "formation_energy_eV_per_atom": -1.974, "structure_is_from": "Alexandria"}], "energy_above_that_mixture_meV_per_atom": 25}, "structure": {"cell": {"a": 3.272, "c": 32.263}, "sites": [["Y", "3a", 0, 0, 0], ["Hf", "3a", 0, 0, 0.2478], ["Zr", "3a", 0, 0, 0.4999], ["Zr", "3a", 0, 0, 0.7521], ["N", "3a", 0, 0, 0.1259], ["N", "3a", 0, 0, 0.3788], ["N", "3a", 0, 0, 0.6194], ["N", "3a", 0, 0, 0.8757]], "relaxed_in": "r²SCAN", "before_relaxation": {"source": "a calculated one, made by putting other elements into a structure from the Materials Project or the Crystallography Open Database and relaxing it with the learned potential PET-OMat", "space_group": "R3m", "cell": {"a": 3.276, "c": 32.345}, "sites": [["Y", "3a", 0, 0, 0], ["Hf", "3a", 0, 0, 0.2477], ["Zr", "3a", 0, 0, 0.4999], ["Zr", "3a", 0, 0, 0.7521], ["N", "3a", 0, 0, 0.1259], ["N", "3a", 0, 0, 0.3787], ["N", "3a", 0, 0, 0.6192], ["N", "3a", 0, 0, 0.8756]]}}, "notes_on_the_results": {"notes": ["Through its 6 N, Y shares edges with 6 Y, 3 Hf and 3 Zr, and corners with 3 Hf and 3 Zr. Through its 6 N, Hf shares edges with 3 Y, 6 Hf and 3 Zr, and corners with 3 Y and 3 Zr. Through its 6 N, Zr1 shares edges with 3 Hf and 9 Zr, and corners with 3 Hf and 3 Zr (Zr–N–Zr 180°). Through its 6 N, Zr2 shares edges with 3 Y and 9 Zr, and corners with 3 Y and 3 Zr (Zr–N–Zr 180°).", "No lower state came from starting with parallel or opposed spins."]}, "run_times": {"relaxation_and_ground_state": ["r²SCAN single point, 9 runs: from 6 s (8 atoms, 98 k-points, spin-polarised) to 27 s (16 atoms, 196 k-points, spin-polarised, light settings) on 4 vCPUs, summing to 2.0 min.", "r²SCAN single point, 2 runs (16 atoms, 196 k-points, spin-polarised, light settings): 12 to 13 s each on 16 vCPUs (AMD EPYC).", "r²SCAN relaxation (8 atoms, 432 k-points, 5 steps): 10 s on 4 vCPUs (Intel Xeon 6975P-C).", "r²SCAN relaxation (8 atoms, 1,024 k-points, 4 steps): 8 s on 16 vCPUs (AMD EPYC).", "r²SCAN single point with band energies (8 atoms, 432 k-points, bands at 208 k-points): 31 s on 4 vCPUs (Intel Xeon Platinum 8375C).", "r²SCAN single point with density of states (8 atoms, 196 k-points, 1,568-point k-mesh for the density of states): 10 s on 4 vCPUs (Intel Xeon 6975P-C).", "r²SCAN+SOC single point with density of states (8 atoms, 196 k-points, 1,568-point k-mesh for the density of states): 12 s on 16 vCPUs (AMD EPYC).", "Together these used 24 vCPU-minutes."]}}